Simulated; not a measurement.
{"formula": "Hf3VTe8", "space_group": "R-3m", "property": "orbital make-up of the electronic states", "method": {"name": "r²SCAN+rVV10, with Löwdin's projections of the states", "program": "our DFT code", "known_error": "In our tests on 61 crystals, our DFT code and VASP agreed within 0.05 eV on a centre and 1 point on a share nine times in ten, but another choice of orbitals often changes a share by 10 to 60% of itself, and typically moves a centre by 0.1 eV, or by 0.3 for an early metal's d and 0.7 for a metal's p."}, "notes": ["Our DFT code projects the states on free atoms' orbitals, made orthogonal by Löwdin's method, and our own script averages over energy, so counts and shares are approximate.", "The values leave out spin–orbit coupling.", "The remaining notes are on the crystal's structure and ground state.", "r²SCAN+rVV10 can give a metal moments that are too large, or that the real one lacks, and can choose the wrong order."], "caution": "The crystal's structure or ground state is in some doubt; see the notes after the results.", "values": {"filled_shells": null, "shares_at_the_fermi_level_percent": null}, "structure": {"cell": {"a": 7.766, "c": 21.033}, "sites": [["Hf", "9d", 0.5, 0, 0.5], ["V", "3b", 0, 0, 0.5], ["Te", "6c", 0, 0, 0.2521], ["Te", "18h", 0.1623, 0.8377, 0.5828]], "relaxed_in": "r²SCAN+rVV10", "starting_structure": "a calculated one from the Alexandria database"}, "ground_state": {"method": "r²SCAN+rVV10", "program": "our DFT code", "energy_above_hull_meV_per_atom": 52, "magnetic_order": "ferromagnetic", "kind_of_order_is_decided_in_this_method": false}, "notes_on_the_results": {"notes": ["A run for this analysis departs from the ground state's: a moment differs by 0.19 μB. So one of the two isn't converged, or they are in different states. For that reason its figures, which follow, don't count as the crystal's values. Filled states per atom, of the shells that this analysis covers, with their centre, and in brackets their mean energies around the 10% and the 90% mark: Hf 5d, 2.9 electrons at −2.94 eV (−8.68 to −1.18); V 3d, 3.8 electrons at −1.39 eV (−3.46 to −0.16); Te 5s, 1.8 electrons at −10.91 eV (−11.69 to −7.81); Te 5p, 4.3 electrons at −2.48 eV (−4.25 to −0.91). Energies are from the Fermi level, and states are counted down to −17 eV. A shell may have gaps between its marks, and a little weight in a distant band can pull either one far out.", "A run for this analysis departs from the ground state's: a moment differs by 0.19 μB. So one of the two isn't converged, or they are in different states. For that reason its figures, which follow, don't count as the crystal's values. States at the Fermi level, per eV and per atom of each element: Hf 5d 0.142, V 3d 2.308, Te 5s 0.003 and Te 5p 0.215. So the states there are 9% Hf 5d, 51% V 3d, 1% Te 5s, 38% Te 5p and 2% in other orbitals. All the states, of both spins, per eV and atom: 0.381 at the Fermi level. Below it they average 0.418 over 0.3 eV and 0.646 over 1.5 eV, and above it 0.401 and 0.324. Within 1.5 eV of the Fermi level, and averaged over about 0.1 eV, that density is highest (1.06) at the lower end of that range. It is lowest (0.14) at +0.55 eV.", "The remaining notes are on the crystal's structure and ground state.", "The crystal's relaxation began in space group C2/m with 12 atoms in the primitive cell, and ended within 0.03 Å of the higher symmetry of space group R-3m.", "The magnetic order is undecided, since the lowest states are too close to rank with confidence."]}, "run_times": {"this_property": ["Our DFT code, r²SCAN+rVV10 single point with density of states, 2 runs (12 atoms, 12×12×12 k-mesh for the density of states, spin-polarised): 3.1 min (6×6×6 k-mesh) and 7.8 min (10×10×10 k-mesh) on 16 vCPUs (AMD EPYC)."]}}